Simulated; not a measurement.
{"formula": "CuZnAl", "space_group": "Pnma", "property": "electric field gradients and quadrupole couplings", "method": {"name": "r²SCAN", "program": "dft", "known_error": "In our tests on 74 crystals, 83 quadrupole couplings of various elements lay typically 10% from the measured ones, and within 25% four times in five, though small ones can be far off."}, "caution": "Some of these results are doubtful; see the notes after them.", "values": {"sites": null}, "structure": {"cell": {"a": 7.924, "b": 3.753, "c": 6.026}, "sites": [["Cu", "4c", 0.109, 0.25, 0.0028], ["Zn", "4c", 0.375, 0.25, 0.2169], ["Al", "4c", 0.3743, 0.25, 0.7832]], "relaxed_in": "r²SCAN", "starting_structure": "a calculated one from the Alexandria database"}, "ground_state": {"method": "r²SCAN", "program": "dft", "energy_above_hull_meV_per_atom": 87, "magnetic_order": "none"}, "notes_on_the_results": {"notes": ["The gradients are for atoms at rest. Vzz is the tensor's principal value of largest size, in 10²¹ V/m², and η its asymmetry. C_Q is the size of eQVzz/h, for ⁶³Cu, which has spin 3/2 and Q = −220 mb (Stone, IAEA, INDC(NDS)-0833, 2021). None is given as a value, since a gradient at Cu didn't settle.", "The gradient at Cu didn't settle, since its Vzz of about −1.13 changes by 0.30 on a coarser mesh of k-points.", "Vzz at other sites: Zn −5.39, Al −2.61.", "At another element's site that isn't called unsure, a coarser mesh of k-points may change the gradient by up to a quarter, or by 0.04 × 10²¹ V/m² where it is small."]}, "run_times": {"this_property": ["r²SCAN single point with electric field gradients (12 atoms, 1,040 k-points): 11 s on 16 vCPUs (AMD EPYC).", "r²SCAN single point with electric field gradients (12 atoms, 500 k-points): 48 s on 4 vCPUs (Intel Xeon).", "Together these used 6.1 vCPU-minutes."]}}